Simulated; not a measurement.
{"formula": "Bi2O2Te", "space_group": "I4/mmm", "property": "effective masses", "method": {"name": "r²SCAN without spin–orbit coupling or phonons, as the bare bands' conductivity masses, averaged over each edge's carriers at 300 K", "program": "The DFT code and BoltzTraP2 26.3.1", "known_error": "Without spin–orbit coupling, masses in compounds of Tl, Pb, Bi, Po or At can be far off, and in our tests on two lead chalcogenides were about four times the measured ones or more."}, "notes": ["A carrier's mass is the harmonic mean over directions.", "The distance to the next band is the least at one k-point, among the states within 0.1 eV of the edge.", "Spin–orbit coupling on its heavy atoms can change the masses markedly.", "Coordinates of k are in the reciprocal axes of the conventional cell.", "The remaining notes are on the crystal's structure and ground state.", "Without spin–orbit coupling, the gap in r²SCAN of a compound of Pb, Bi or Po can be far wider than the real one, as it is in PbTe and Bi₂Te₃.", "With spin–orbit coupling a gap in r²SCAN is usually too narrow, so it needn't be nearer the real one than the gap without."], "values": {"electron_mass_mₑ": 0.18, "electron_masses_by_direction_mₑ": {"in the ab plane": 0.17, "along c": 0.2}, "electron_density_of_states_mass_mₑ": 0.32, "effective_density_of_conduction_states_at_300_K_per_cm3": 4.6e+18, "conduction_bottom_at": "zone-boundary point k = (0.5, 0.5, 0)", "distance_to_the_next_conduction_band_eV": 2.12, "hole_mass_mₑ": 0.37, "hole_masses_by_direction_mₑ": {"in the ab plane": 0.24, "along c": 22}, "hole_density_of_states_mass_mₑ": 2.3, "effective_density_of_valence_states_at_300_K_per_cm3": 9e+19, "valence_top_at": "near k = (0.52, 0, 0)", "distance_to_the_next_valence_band_eV": 1.14}, "measured": ["Measured on Bi2TeO2 (I4/mmm): electron mass 0.1 m_e (nanostructure, in the basal plane, Shubnikov-de Haas oscillations)."], "structure": {"cell": {"a": 3.989, "c": 12.79}, "sites": [["Bi", "4e", 0, 0, 0.3458], ["O", "4d", 0, 0.5, 0.25], ["Te", "2a", 0, 0, 0]], "relaxed_in": "r²SCAN", "starting_structure": "a calculated one from the Materials Project"}, "ground_state": {"method": "r²SCAN", "program": "dft", "energy_above_hull_meV_per_atom": 0, "magnetic_order": "none"}, "run_times": {"this_property": ["r²SCAN single point with band energies, 7 runs (5 atoms, 243 k-points): from 2 s (bands at 1 k-point) to 9 s (bands at 256 k-points) on 4 vCPUs (AMD EPYC), summing to 42 s.", "BoltzTraP2, band interpolation and Boltzmann transport (5 atoms, 2 bands, 698 irreducible k-points): 37 s on 4 vCPUs (AMD EPYC).", "Together these used 5.3 vCPU-minutes."]}}